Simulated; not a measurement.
{"formula": "GaAl2CrS6", "space_group": "C2/c", "property": "band gap and magnetic moments under pressure", "method": {"name": "r²SCAN, from cells of slightly less and more volume with the shape and atoms relaxed, at 0 K", "program": "dft", "known_error": "In our tests of r²SCAN on nine mostly stiff crystals without moments, the gap's dE/d ln V was on average 1.0 eV from the measured one and its dE/dP 7 meV per GPa, though a soft crystal's error per GPa can be many times that, and those tests say nothing of a magnet's slopes."}, "notes": ["The remaining notes are on the crystal's structure and ground state.", "r²SCAN can choose the wrong magnetic order, or give one to a crystal that really has none."], "caution": "Some of these results are doubtful; see the notes after them.", "structure": {"cell": {"a": 11.689, "b": 10.721, "c": 6.199, "beta": 100.99}, "sites": [["Ga", "4e", 0, 0.2355, 0.25], ["Al", "8f", 0.1871, 0.0927, 0.7997], ["Cr", "4e", 0, 0.5885, 0.25], ["S", "8f", 0.1106, 0.4149, 0.1216], ["S", "8f", 0.1201, 0.2632, 0.6064], ["S", "8f", 0.1309, 0.0853, 0.124]], "relaxed_in": "r²SCAN", "starting_structure": "a calculated one from the Alexandria database"}, "values": {"gap_slope_with_pressure_meV_per_GPa": null, "gap_slope_with_log_volume_eV": null, "least_direct_gap_slope_with_log_volume_eV": null, "log_moment_slope_with_log_volume": 0.34, "hydrostatic_bulk_modulus_GPa": 83.6}, "ground_state": {"method": "r²SCAN", "program": "dft", "energy_above_hull_meV_per_atom": 82, "band_gap_eV": 1.45, "magnetic_order": "ferromagnetic", "kind_of_order_is_decided_in_this_method": false}, "notes_on_the_results": {"notes": ["With 2% less and more volume (steps of 0.02 in ln V), and the shape and atoms relaxed, in the same magnetic order, the pressure changes by +1.74 and −1.60 GPa, which is a bulk modulus of 83.6 GPa. Each 1% of volume changes a by 0.40%, b by 0.34% and c by 0.27%, and the angles too.", "The r²SCAN gap changes by +3 meV when squeezed and by −23 meV when stretched. Those make no single slope. The squeezed side alone gives a dE/d ln V of −0.17 eV and the stretched side −1.16, and neither counts as a result.", "The least direct gap changes by −5 meV when squeezed and by −29 meV when stretched. Those make no single slope. The squeezed side alone gives a dE/d ln V of 0.25 eV and the stretched side −1.43, and neither counts as a result.", "The integral of the spin density's size, which is 0.35 μB per atom, changes by −0.67% when squeezed and by +0.71% when stretched, so d ln m/d ln V is 0.34. The net moment doesn't change.", "The remaining notes are on the crystal's structure and ground state.", "The magnetic order is undecided, since the lowest states are too close to rank with confidence.", "Without a U, the gap in r²SCAN of a compound with moments on an open d shell can be several times too narrow."]}, "run_times": {"this_property": ["r²SCAN relaxation in a fixed cell, 7 runs (20 atoms, 108 k-points, spin-polarised): from 18 s (2 steps) to 58 s (5 steps) on 16 vCPUs (Intel Xeon), summing to 4.5 min.", "r²SCAN single point with band energies, 3 runs (20 atoms, 108 k-points, bands at 33 k-points, spin-polarised): 22 to 29 s each on 16 vCPUs (Intel Xeon), summing to 76 s.", "Together these used 91 vCPU-minutes."]}}